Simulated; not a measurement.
{"series": "GaN with n Mg on cation sites and n Ti on cation sites, in a cell of 48 formula units, as a film at 0% strain", "what_changes": "the number n", "about": "These values are gathered from the members' own records, and the series may have further members that aren't given here. A pair of members is compared in the methods that have both. The methods disagree on it if two put it in opposite orders, each by more than any stated margin, and it's otherwise too close to tell if one is within that margin. Signs are counted likewise. A percentage is null where the mean size is within the margin. Agreement between methods doesn't show that they're right.", "quantities": [{"quantity": "the wurtzite phase's gap, in eV", "methods_and_checks": ["DFT, from structures that the learned potential PET-MAD proposed. Each semilocal functional has its own relaxations, and any other method is a single point on those of r²SCAN+rVV10. A film is a bulk cell, strained from its own composition's stress-free wurtzite phase. The gap counts a defect's level. The nearest checks against measurements follow. The HSE06 gap, against AlScN, AlBN, AlYN and ZnMgO films: 12% off on 13 values (mark 10%); the changes are 39% off; 7 of 8 go the right way. This missed our marks."], "members": [{"member": "n = 0 (Ga48N48)", "r²SCAN+rVV10": 2.37, "r²SCAN": 2.36, "PBEsol": 1.89, "LDA": 2.13, "HSE06": 3.26, "G₀W₀@r²SCAN": 3.6}, {"member": "n = 4 (Ga40Mg4Ti4N48)", "r²SCAN+rVV10": 2.09, "r²SCAN": 2.1, "PBEsol": 1.8, "LDA": 1.76, "HSE06": 2.98}, {"member": "n = 8 (Ga32Mg8Ti8N48)", "r²SCAN+rVV10": 1.85, "r²SCAN": 1.86, "PBEsol": 1.57, "LDA": 1.54, "HSE06": 2.75}], "agreement": {"margin": 0.03, "all methods": {"on_each_member's_sign": {"agree": 3, "disagree": 0}, "on_each_pair's_order": {"agree": 3, "disagree": 0}}, "r²SCAN against r²SCAN+rVV10": {"on_each_member's_sign": {"agree": 3, "disagree": 0}, "on_each_pair's_order": {"agree": 3, "disagree": 0}, "mean_difference": 0.00333, "mean_absolute_difference_as_percent_of_the_mean_size": 0.5, "mean_absolute_difference_in_changes_between_members_as_percent_of_their_mean_size": 3.8}, "PBEsol against r²SCAN+rVV10": {"on_each_member's_sign": {"agree": 3, "disagree": 0}, "on_each_pair's_order": {"agree": 3, "disagree": 0}, "mean_difference": -0.35, "mean_absolute_difference_as_percent_of_the_mean_size": 16.6, "mean_absolute_difference_in_changes_between_members_as_percent_of_their_mean_size": 38.5}, "LDA against r²SCAN+rVV10": {"on_each_member's_sign": {"agree": 3, "disagree": 0}, "on_each_pair's_order": {"agree": 3, "disagree": 0}, "mean_difference": -0.293, "mean_absolute_difference_as_percent_of_the_mean_size": 13.9, "mean_absolute_difference_in_changes_between_members_as_percent_of_their_mean_size": 17.3}, "HSE06 against r²SCAN+rVV10": {"on_each_member's_sign": {"agree": 3, "disagree": 0}, "on_each_pair's_order": {"agree": 3, "disagree": 0}, "mean_difference": 0.893, "mean_absolute_difference_as_percent_of_the_mean_size": 42.5, "mean_absolute_difference_in_changes_between_members_as_percent_of_their_mean_size": 1.9}}}, {"quantity": "the barrier to uniform reversal by the layered hexagonal structure, in meV per formula unit", "methods_and_checks": ["DFT, from structures that the learned potential PET-MAD proposed. Each semilocal functional has its own relaxations, and any other method is a single point on those of r²SCAN+rVV10. A film is a bulk cell, strained from its own composition's stress-free wurtzite phase. A barrier is its top over the starting state, so it leaves out the larger climb from any lower structure on the way. Barriers have no measured values. The nearest checks against measurements follow, for r²SCAN+rVV10. The steepest slope of a uniform reversal's energy against its polarisation, in stress-free cells, against alloy films' coercive fields: 4.0 times as large on 9 values (mark 50%). This missed our marks. In clamped AlScN it's 6 times. Films switch by nuclei and moving walls. That slope's relative changes, against those of coercive fields: the changes are 39% off; 12 of 14 go the right way. This met our marks."], "members": [{"member": "n = 0 (Ga48N48)", "r²SCAN+rVV10": 586.3, "r²SCAN": 577.3, "PBEsol": 559.0, "LDA": 587.4, "HSE06": 584.1, "RPA@r²SCAN": 597.7}, {"member": "n = 4 (Ga40Mg4Ti4N48)", "r²SCAN+rVV10": 456.0, "r²SCAN": 454.4, "PBEsol": 432.1, "LDA": 450.8, "HSE06": 461.2}, {"member": "n = 8 (Ga32Mg8Ti8N48)", "r²SCAN+rVV10": 373.3, "r²SCAN": 375.7, "PBEsol": 351.8, "LDA": 363.2, "HSE06": 382.3}], "agreement": {"margin": 2.0, "all methods": {"on_each_member's_sign": {"agree": 3, "disagree": 0}, "on_each_pair's_order": {"agree": 3, "disagree": 0}}, "r²SCAN against r²SCAN+rVV10": {"on_each_member's_sign": {"agree": 3, "disagree": 0}, "on_each_pair's_order": {"agree": 3, "disagree": 0}, "mean_difference": -2.73, "mean_absolute_difference_as_percent_of_the_mean_size": 0.9, "mean_absolute_difference_in_changes_between_members_as_percent_of_their_mean_size": 5.4}, "PBEsol against r²SCAN+rVV10": {"on_each_member's_sign": {"agree": 3, "disagree": 0}, "on_each_pair's_order": {"agree": 3, "disagree": 0}, "mean_difference": -24.2, "mean_absolute_difference_as_percent_of_the_mean_size": 5.1, "mean_absolute_difference_in_changes_between_members_as_percent_of_their_mean_size": 2.7}, "LDA against r²SCAN+rVV10": {"on_each_member's_sign": {"agree": 3, "disagree": 0}, "on_each_pair's_order": {"agree": 3, "disagree": 0}, "mean_difference": -4.73, "mean_absolute_difference_as_percent_of_the_mean_size": 1.2, "mean_absolute_difference_in_changes_between_members_as_percent_of_their_mean_size": 5.3}, "HSE06 against r²SCAN+rVV10": {"on_each_member's_sign": {"agree": 3, "disagree": 0}, "on_each_pair's_order": {"agree": 3, "disagree": 0}, "mean_difference": 4.0, "mean_absolute_difference_as_percent_of_the_mean_size": 1.2, "mean_absolute_difference_in_changes_between_members_as_percent_of_their_mean_size": 5.3}}}, {"quantity": "the barrier on the lowest free path found, in meV per formula unit", "methods_and_checks": ["DFT, from structures that the learned potential PET-MAD proposed. Each semilocal functional has its own relaxations, and any other method is a single point on those of r²SCAN+rVV10. A film is a bulk cell, strained from its own composition's stress-free wurtzite phase. A barrier is its top over the starting state, so it leaves out the larger climb from any lower structure on the way. On a free path the rows of atoms needn't reverse in step, so its barrier depends on the cell's size. The main method is r²SCAN+rVV10. The other methods have only the saddle that is highest in the main one. Barriers have no measured values. The nearest checks against measurements follow, for r²SCAN+rVV10. The steepest slope of a uniform reversal's energy against its polarisation, in stress-free cells, against alloy films' coercive fields: 4.0 times as large on 9 values (mark 50%). This missed our marks. In clamped AlScN it's 6 times. Films switch by nuclei and moving walls. That slope's relative changes, against those of coercive fields: the changes are 39% off; 12 of 14 go the right way. This met our marks."], "members": [{"member": "n = 0 (Ga48N48)", "r²SCAN+rVV10": 128.0, "r²SCAN": 121.4, "PBEsol": 120.1, "LDA": 128.4, "HSE06": 119.5}, {"member": "n = 4 (Ga40Mg4Ti4N48)", "r²SCAN+rVV10": 103.8, "r²SCAN": 98.2, "PBEsol": 96.9, "LDA": 103.3, "HSE06": 95.9}, {"member": "n = 8 (Ga32Mg8Ti8N48)", "r²SCAN+rVV10": 95.2, "r²SCAN": 91.0, "PBEsol": 88.5, "LDA": 94.0, "HSE06": 89.2}], "agreement": {"margin": 2.0, "all methods": {"on_each_member's_sign": {"agree": 3, "disagree": 0}, "on_each_pair's_order": {"agree": 3, "disagree": 0}}, "r²SCAN against r²SCAN+rVV10": {"on_each_member's_sign": {"agree": 3, "disagree": 0}, "on_each_pair's_order": {"agree": 3, "disagree": 0}, "mean_difference": -5.47, "mean_absolute_difference_as_percent_of_the_mean_size": 5.0, "mean_absolute_difference_in_changes_between_members_as_percent_of_their_mean_size": 7.3}, "PBEsol against r²SCAN+rVV10": {"on_each_member's_sign": {"agree": 3, "disagree": 0}, "on_each_pair's_order": {"agree": 3, "disagree": 0}, "mean_difference": -7.17, "mean_absolute_difference_as_percent_of_the_mean_size": 6.6, "mean_absolute_difference_in_changes_between_members_as_percent_of_their_mean_size": 3.7}, "LDA against r²SCAN+rVV10": {"on_each_member's_sign": {"agree": 3, "disagree": 0}, "on_each_pair's_order": {"agree": 3, "disagree": 0}, "mean_difference": -0.433, "mean_absolute_difference_as_percent_of_the_mean_size": 0.6, "mean_absolute_difference_in_changes_between_members_as_percent_of_their_mean_size": 4.9}, "HSE06 against r²SCAN+rVV10": {"on_each_member's_sign": {"agree": 3, "disagree": 0}, "on_each_pair's_order": {"agree": 3, "disagree": 0}, "mean_difference": -7.47, "mean_absolute_difference_as_percent_of_the_mean_size": 6.9, "mean_absolute_difference_in_changes_between_members_as_percent_of_their_mean_size": 7.6}}}, {"quantity": "the polarisation that reverses by the layered hexagonal structure, in μC/cm²", "methods_and_checks": ["DFT, from structures that the learned potential PET-MAD proposed. Each semilocal functional has its own relaxations, and any other method is a single point on those of r²SCAN+rVV10. A film is a bulk cell, strained from its own composition's stress-free wurtzite phase. The nearest checks against measurements follow, for r²SCAN+rVV10. The polarisation, against the remanent one of AlScN, AlBN, AlYN, AlGdN, GaScN and ZnMgO films: 7% off on 15 values (mark 10%); the changes are 37% off; 6 of 6 go the right way. This met our marks."], "members": [{"member": "n = 0 (Ga48N48)", "r²SCAN+rVV10": 134.2, "r²SCAN": 133.6, "PBEsol": 133.6, "LDA": 136.6}, {"member": "n = 4 (Ga40Mg4Ti4N48)", "r²SCAN+rVV10": 130.9, "r²SCAN": 130.4, "PBEsol": 130.6, "LDA": 133.2}, {"member": "n = 8 (Ga32Mg8Ti8N48)", "r²SCAN+rVV10": 127.3, "r²SCAN": 126.9, "PBEsol": 127.0, "LDA": 129.4}], "agreement": {"margin": 0.3, "all methods": {"on_each_member's_sign": {"agree": 3, "disagree": 0}, "on_each_pair's_order": {"agree": 3, "disagree": 0}}, "r²SCAN against r²SCAN+rVV10": {"on_each_member's_sign": {"agree": 3, "disagree": 0}, "on_each_pair's_order": {"agree": 3, "disagree": 0}, "mean_difference": -0.5, "mean_absolute_difference_as_percent_of_the_mean_size": 0.4, "mean_absolute_difference_in_changes_between_members_as_percent_of_their_mean_size": 2.9}, "PBEsol against r²SCAN+rVV10": {"on_each_member's_sign": {"agree": 3, "disagree": 0}, "on_each_pair's_order": {"agree": 3, "disagree": 0}, "mean_difference": -0.4, "mean_absolute_difference_as_percent_of_the_mean_size": 0.3, "mean_absolute_difference_in_changes_between_members_as_percent_of_their_mean_size": 4.3}, "LDA against r²SCAN+rVV10": {"on_each_member's_sign": {"agree": 3, "disagree": 0}, "on_each_pair's_order": {"agree": 3, "disagree": 0}, "mean_difference": 2.27, "mean_absolute_difference_as_percent_of_the_mean_size": 1.7, "mean_absolute_difference_in_changes_between_members_as_percent_of_their_mean_size": 4.3}}}]}